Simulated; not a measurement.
{"material": "amorphous Si₀.₈Al₀.₂O₁.₉ on monolayer MoTe₂", "family": "amorphous insulators on monolayer channels", "design": {"channel": "MoTe2", "host": "Si", "guest": "Al", "share": 0.2, "nitrogen": 0}, "what": "one periodic stack of amorphous Si₀.₈Al₀.₂O₁.₉ and monolayer MoTe₂, with two interfaces", "formula": "Al12Mo12H8O118Si48Te24", "method": "A stack is periodic, with one perfect trigonal prismatic sheet of 12 formula units between the two faces of a film of the insulator. The film was melted and quenched alone by the learned potential PET-MAD, with every mass set to 25 u, and four hydrogens on each face, which extra anions balance (two H₂O in an oxide). Restraints kept it within 21 Å, the anions apart, and each hydrogen on an anion near its face. That potential, with D3's dispersion, laid the sheet on the film and set the stack's height. Then r²SCAN+rVV10 relaxed its atoms for up to about eight steps at Γ, and r²SCAN at one other k-point lined up the sheet and the film's middle by the potentials at their atoms. The insulator's edges are medians over 6 cells of the glass alone, which PET-MAD quenched and r²SCAN relaxed. They are from PBE0 with 1/ε∞ of exact exchange, in one snapshot of PET-MAD's zero-point and 300 K vibrations. The sheet is cut from the 2H crystal, as r²SCAN+rVV10 relaxes that. Its edges are the free sheet's in HSE06, each moved as spin–orbit coupling moves r²SCAN's. The code is our DFT code, but for the crystal, the spin–orbit shifts and the glass's ε∞, which are VASP's.", "check_against_measurements": {"summary": "This method failed its check, against 20 barriers for holes by photoemission on MoS₂ and WS₂ of one or more layers. A change of insulator was 1.31 eV off (root mean square), where 0.5 was allowed and predicting no change gives 1.28. The values were 1.0 eV off, and the worst, one each of TiO₂ and ZnO, 2.5 eV. Three changes of channel on silica were 0.95 eV off, against 0.57. Six conduction edges by internal photoemission were from 0.4 eV too low to 1.4 eV too high. These figures are from before hydrogen was tethered to the anions in the melt. The channel's gap, which the barrier for electrons subtracts, is unchecked, as are the density, the permittivity and the bonds.", "properties": {}}, "caveats": ["The barriers rest on the dipoles of the film's faces, which the potential and the assumed amount of hydrogen set, and the standard errors leave that out. The potential feels no long-range field, and nothing keeps a film unpolarised. So a stack's barriers are for the film's middle, between faces whose own can differ by 2 eV. An insulator that is grown on a sheet may meet it quite differently, and its screening of the sheet's gap isn't included.", "A stack has a gap if r²SCAN gives it over 0.3 eV at its one k-point. The others are averaged in, and the mean is unsound if they are the majority.", "By our own rule, a cell is partly crystallised if its cations' strongest Bragg peak is over half a perfect crystal's. Glassy ones have 0.15 to 0.4 of it, and some lie between.", "The hybrid's gaps of these glasses can miss those of real films by about 2 eV either way. Silica's is 9.9 eV against a measured 8.9 (Afanas'ev and Stesmans, 2000).", "The quick quench leaves defects in some films, such as molecules of water, or silicon with under four anions."], "against_photoemission": "This very pair wasn't compared. In the check's SiO₂ on multilayer MoTe₂, the insulator's conduction edge over the channel's valence edge is 0.28 eV below one group's measured value. This design may miss by another amount.", "this_stack": {"electron_barrier_ev": 1.68, "hole_barrier_ev": 5.924, "r2scan_gap_at_one_k_point_ev": 1.527}, "mean_of_all_stacks": {"electron_barrier_ev": 2.164, "hole_barrier_ev": 5.44, "percent_with_a_gap": 100.0}, "partly_crystallised": false, "strongest_bragg_peak_of_the_cations": 0.16, "closest_pair_across_without_hydrogen": {"atoms": "Te–O", "angstrom": 3.22}, "hydrogens_on_no_anion": 0, "oxygens_with_two_or_more_hydrogens": 0, "silicons_with_under_four_anions": 0, "quench_ps": 13.8, "structure_from_learned_potential": {"lattice_angstrom": [[12.271, 0.0, 0.0], [-6.135, 10.627, 0.0], [0.0, 0.0, 28.299]], "sites_fractional": [["Mo", 0.1329, 0.6455, 0.067], ["Te", 0.798, 0.3111, 0.0032], ["Te", 0.8, 0.3136, 0.1302], ["Mo", 0.3011, 0.9803, 0.067], ["Te", 0.966, 0.6441, 0.0035], ["Te", 0.9648, 0.6446, 0.1293], ["Mo", 0.1324, 0.1473, 0.0653], ["Te", 0.8013, 0.8133, 0.002], ["Te", 0.7996, 0.8121, 0.1294], ["Mo", 0.2983, 0.48, 0.0644], ["Te", 0.9657, 0.1469, 0.0021], ["Te", 0.9662, 0.1465, 0.1291], ["Mo", 0.4664, 0.8139, 0.0664], ["Te", 0.1309, 0.4801, 0.0016], ["Te", 0.134, 0.4788, 0.1296], ["Mo", 0.4669, 0.3132, 0.0654], ["Te", 0.1352, 0.9803, 0.0035], ["Te", 0.1332, 0.9815, 0.1294], ["Mo", 0.6343, 0.6464, 0.0653], ["Te", 0.2998, 0.3129, 0.0016], ["Te", 0.2991, 0.3146, 0.1275], ["Mo", 0.8003, 0.9795, 0.0658], ["Te", 0.4674, 0.6482, 0.002], ["Te", 0.4652, 0.6447, 0.1279], ["Mo", 0.6329, 0.1465, 0.0669], ["Te", 0.2987, 0.812, 0.0039], ["Te", 0.3, 0.8133, 0.1306], ["Mo", 0.798, 0.4782, 0.0662], ["Te", 0.4669, 0.1448, 0.0027], ["Te", 0.4668, 0.1486, 0.1302], ["Mo", 0.9664, 0.8126, 0.0663], ["Te", 0.6333, 0.4791, 0.0017], ["Te", 0.6318, 0.4798, 0.1294], ["Mo", 0.9663, 0.3135, 0.066], ["Te", 0.6328, 0.9802, 0.0029], ["Te", 0.6341, 0.9796, 0.1298], ["O", 0.2752, 0.1805, 0.7445], ["O", 0.8306, 0.5363, 0.4531], ["O", 0.4475, 0.1244, 0.2592], ["Si", 0.7698, 0.0997, 0.5358], ["O", 0.13, 0.7679, 0.5553], ["O", 0.6327, 0.6087, 0.749], ["O", 0.1708, 0.4484, 0.3745], ["O", 0.0124, 0.7432, 0.6412], ["O", 0.4954, 0.8569, 0.7669], ["O", 0.6085, 0.219, 0.3827], ["O", 0.6283, 0.3342, 0.8736], ["Si", 0.5617, 0.0081, 0.456], ["O", 0.9028, 0.4098, 0.8978], ["Si", 0.6782, 0.4809, 0.4587], ["Si", 0.7346, 0.448, 0.2753], ["O", 0.3381, 0.5958, 0.4356], ["O", 0.7849, 0.5325, 0.6448], ["O", 0.4571, 0.4963, 0.5436], ["Si", 0.6746, 0.3605, 0.7536], ["O", 0.7633, 0.9664, 0.5451], ["Si", 0.6432, 0.4039, 0.6502], ["O", 0.0199, 0.8127, 0.9053], ["O", 0.6192, 0.5114, 0.4138], ["O", 0.099, 0.1777, 0.2412], ["O", 0.9692, 0.7355, 0.8171], ["O", 0.0091, 0.5006, 0.5049], ["Al", 0.681, 0.4865, 0.8515], ["Si", 0.2062, 0.042, 0.7223], ["O", 0.6023, 0.6433, 0.3227], ["O", 0.3154, 0.8714, 0.2837], ["Si", 0.654, 0.8384, 0.5701], ["O", 0.4606, 0.6361, 0.7933], ["O", 0.6067, 0.3272, 0.4644], ["O", 0.2843, 0.3499, 0.4277], ["Si", 0.799, 0.2072, 0.7296], ["Si", 0.05, 0.0856, 0.6424], ["O", 0.5353, 0.412, 0.6244], ["O", 0.2, 0.8291, 0.4697], ["O", 0.8217, 0.8317, 0.772], ["Si", 0.1183, 0.4682, 0.3242], ["O", 0.0828, 0.0704, 0.5882], ["O", 0.9163, 0.2142, 0.7545], ["Si", 0.1486, 0.77, 0.6185], ["O", 0.2215, 0.7495, 0.6693], ["Si", 0.159, 0.2437, 0.4558], ["O", 0.91, 0.3667, 0.6175], ["O", 0.1223, 0.3622, 0.4642], ["O", 0.9046, 0.2093, 0.5183], ["O", 0.6291, 0.023, 0.4059], ["O", 0.8222, 0.7293, 0.377], ["O", 0.9879, 0.7545, 0.3136], ["O", 0.7296, 0.9576, 0.8261], ["Si", 0.4033, 0.0138, 0.2997], ["Si", 0.7685, 0.7195, 0.7344], ["Si", 0.9197, 0.7197, 0.2629], ["O", 0.0071, 0.1653, 0.3292], ["Si", 0.9174, 0.3653, 0.8453], ["Si", 0.6212, 0.2285, 0.8392], ["O", 0.2797, 0.3845, 0.7069], ["O", 0.3703, 0.9095, 0.8988], ["O", 0.0818, 0.6968, 0.7582], ["Si", 0.9435, 0.5091, 0.4498], ["O", 0.3068, 0.9993, 0.711], ["O", 0.132, 0.4602, 0.6678], ["O", 0.2677, 0.7932, 0.3817], ["Si", 0.7628, 0.8941, 0.6669], ["O", 0.2098, 0.0092, 0.5281], ["O", 0.3411, 0.7337, 0.8355], ["O", 0.6006, 0.3784, 0.2464], ["O", 0.5748, 0.2496, 0.7874], ["O", 0.1199, 0.0365, 0.6781], ["Si", 0.8526, 0.2859, 0.3008], ["Si", 0.7685, 0.2434, 0.6264], ["O", 0.993, 0.5507, 0.6854], ["Si", 0.0297, 0.4817, 0.6405], ["Al", 0.1599, 0.6466, 0.7174], ["O", 0.3309, 0.049, 0.34], ["O", 0.3267, 0.2314, 0.5737], ["O", 0.9016, 0.3665, 0.4367], ["O", 0.9937, 0.9575, 0.3539], ["O", 0.1095, 0.9338, 0.7608], ["O", 0.7194, 0.4967, 0.3252], ["Si", 0.525, 0.2138, 0.4284], ["O", 0.175, 0.2982, 0.7888], ["O", 0.6944, 0.921, 0.7112], ["O", 0.6634, 0.8629, 0.626], ["O", 0.5848, 0.5453, 0.8395], ["O", 0.5835, 0.7804, 0.3916], ["O", 0.6173, 0.3878, 0.7077], ["O", 0.8176, 0.7692, 0.2628], ["Al", 0.2928, 0.7515, 0.3243], ["O", 0.9603, 0.4804, 0.8086], ["Si", 0.9644, 0.8141, 0.362], ["O", 0.2644, 0.9137, 0.6171], ["Al", 0.4062, 0.3908, 0.5896], ["Al", 0.6801, 0.0632, 0.8184], ["O", 0.9001, 0.0046, 0.6525], ["O", 0.4746, 0.8508, 0.4685], ["O", 0.1485, 0.3851, 0.2857], ["Si", 0.0655, 0.1048, 0.3646], ["Si", 0.2033, 0.3723, 0.6597], ["Si", 0.5558, 0.7573, 0.3372], ["Si", 0.5858, 0.6057, 0.5232], ["O", 0.2829, 0.6743, 0.5247], ["O", 0.4387, 0.2881, 0.3174], ["Si", 0.1104, 0.8232, 0.7893], ["O", 0.0644, 0.6183, 0.4237], ["O", 0.7666, 0.244, 0.8304], ["O", 0.0867, 0.2296, 0.6536], ["O", 0.2786, 0.6472, 0.7478], ["O", 0.5682, 0.6843, 0.482], ["Si", 0.909, 0.6278, 0.6723], ["O", 0.5603, 0.0786, 0.8483], ["O", 0.168, 0.6077, 0.3079], ["Si", 0.5793, 0.9443, 0.7236], ["Si", 0.9031, 0.7489, 0.8685], ["Al", 0.3443, 0.9216, 0.6698], ["Al", 0.1286, 0.6224, 0.5386], ["Si", 0.6344, 0.1107, 0.3617], ["Al", 0.9206, 0.5851, 0.7841], ["Si", 0.2845, 0.3152, 0.755], ["O", 0.8465, 0.8401, 0.8609], ["O", 0.7328, 0.1477, 0.5837], ["O", 0.6616, 0.0724, 0.4975], ["O", 0.3721, 0.918, 0.534], ["O", 0.8686, 0.6565, 0.7259], ["O", 0.069, 0.8267, 0.3993], ["O", 0.0975, 0.5976, 0.602], ["O", 0.4179, 0.7201, 0.3228], ["Al", 0.9743, 0.339, 0.4838], ["O", 0.1636, 0.1851, 0.5048], ["O", 0.2127, 0.1729, 0.3522], ["O", 0.2936, 0.4214, 0.6159], ["O", 0.2251, 0.8645, 0.8244], ["O", 0.6682, 0.717, 0.5622], ["Si", 0.6764, 0.7337, 0.2744], ["O", 0.1575, 0.6909, 0.8928], ["Al", 0.4913, 0.7173, 0.4406], ["O", 0.5161, 0.8199, 0.5575], ["O", 0.7839, 0.3311, 0.7363], ["O", 0.7814, 0.1762, 0.6739], ["O", 0.9913, 0.291, 0.8464], ["O", 0.7755, 0.772, 0.6818], ["Si", 0.0429, 0.2386, 0.279], ["O", 0.9133, 0.2325, 0.2615], ["O", 0.7683, 0.1731, 0.3366], ["O", 0.9706, 0.0556, 0.8115], ["O", 0.6687, 0.2913, 0.6327], ["O", 0.0305, 0.8024, 0.2247], ["O", 0.5287, 0.024, 0.3237], ["O", 0.4785, 0.0767, 0.4535], ["Si", 0.4634, 0.2655, 0.2627], ["Si", 0.2756, 0.7996, 0.8637], ["Al", 0.6892, 0.5896, 0.3627], ["O", 0.9665, 0.3979, 0.3296], ["O", 0.773, 0.3395, 0.2749], ["O", 0.3649, 0.2751, 0.2271], ["O", 0.4241, 0.4054, 0.7762], ["Si", 0.2324, 0.8943, 0.5212], ["O", 0.8436, 0.5724, 0.2468], ["O", 0.7491, 0.4829, 0.7913], ["O", 0.6587, 0.8472, 0.2961], ["O", 0.4018, 0.215, 0.4088], ["Si", 0.1564, 0.7707, 0.4162], ["O", 0.4946, 0.9478, 0.6819], ["Si", 0.2413, 0.4568, 0.4224], ["Si", 0.8423, 0.9269, 0.8168], ["O", 0.8134, 0.6035, 0.8808], ["O", 0.5925, 0.6629, 0.2282], ["Si", 0.3473, 0.183, 0.3556], ["Si", 0.2003, 0.1272, 0.5506], ["Si", 0.5227, 0.5483, 0.7901], ["O", 0.0575, 0.1391, 0.4201], ["Si", 0.3909, 0.7147, 0.7851], ["Al", 0.0176, 0.213, 0.8], ["O", 0.6659, 0.0839, 0.7542], ["O", 0.6717, 0.5456, 0.507], ["Si", 0.4081, 0.8096, 0.5237], ["H", 0.277, 0.2378, 0.2358], ["H", 0.0486, 0.0883, 0.2363], ["H", 0.1133, 0.8296, 0.2376], ["H", 0.5028, 0.6186, 0.2333], ["H", 0.4431, 0.979, 0.8831], ["H", 0.8992, 0.4864, 0.9], ["H", 0.1095, 0.7229, 0.9088], ["H", 0.0491, 0.8978, 0.9157]]}, "structure_after_r2scan": {"lattice_angstrom": [[12.271, 0.0, 0.0], [-6.135, 10.627, 0.0], [0.0, 0.0, 28.299]], "sites_fractional": [["Mo", 0.0601, 0.6561, 0.0681], ["Te", 0.7267, 0.3213, 0.0027], ["Te", 0.7264, 0.3219, 0.1306], ["Mo", 0.228, 0.9901, 0.0671], ["Te", 0.8924, 0.6535, 0.0044], ["Te", 0.8889, 0.6534, 0.1297], ["Mo", 0.061, 0.1585, 0.0659], ["Te", 0.7279, 0.823, 0.0025], ["Te", 0.7274, 0.8235, 0.1297], ["Mo", 0.2277, 0.4902, 0.0664], ["Te", 0.8938, 0.158, 0.0026], ["Te", 0.8943, 0.1565, 0.1299], ["Mo", 0.3952, 0.8235, 0.0667], ["Te", 0.0604, 0.4912, 0.004], ["Te", 0.0609, 0.489, 0.131], ["Mo", 0.3929, 0.3225, 0.0657], ["Te", 0.0613, 0.9902, 0.0039], ["Te", 0.0599, 0.9911, 0.1298], ["Mo", 0.5611, 0.6562, 0.066], ["Te", 0.2272, 0.3244, 0.0021], ["Te", 0.2279, 0.3239, 0.1297], ["Mo", 0.7281, 0.9899, 0.0661], ["Te", 0.3941, 0.6573, 0.0026], ["Te", 0.395, 0.6562, 0.1299], ["Mo", 0.5614, 0.1556, 0.0665], ["Te", 0.2263, 0.8223, 0.0047], ["Te", 0.2292, 0.8239, 0.1308], ["Mo", 0.7238, 0.4859, 0.0663], ["Te", 0.3942, 0.1551, 0.0028], ["Te", 0.3952, 0.1574, 0.1297], ["Mo", 0.8931, 0.8227, 0.0665], ["Te", 0.5598, 0.4889, 0.0022], ["Te", 0.5583, 0.4878, 0.1296], ["Mo", 0.8934, 0.3234, 0.0668], ["Te", 0.5614, 0.9894, 0.0028], ["Te", 0.5621, 0.9899, 0.1303], ["O", 0.2894, 0.1801, 0.7387], ["O", 0.8428, 0.5325, 0.4522], ["O", 0.4439, 0.1279, 0.2583], ["Si", 0.7833, 0.0978, 0.5341], ["O", 0.1435, 0.7657, 0.5556], ["O", 0.6461, 0.6052, 0.747], ["O", 0.1836, 0.4504, 0.3749], ["O", 0.0252, 0.7397, 0.6406], ["O", 0.5094, 0.85, 0.766], ["O", 0.6236, 0.2207, 0.3858], ["O", 0.6393, 0.3311, 0.8725], ["Si", 0.5718, 0.0045, 0.4545], ["O", 0.9054, 0.401, 0.8943], ["Si", 0.6917, 0.481, 0.4594], ["Si", 0.7443, 0.4419, 0.2782], ["O", 0.3551, 0.5942, 0.4359], ["O", 0.7991, 0.5292, 0.6442], ["O", 0.4737, 0.4918, 0.5427], ["Si", 0.6904, 0.3594, 0.7536], ["O", 0.7761, 0.9649, 0.5455], ["Si", 0.6569, 0.4018, 0.6503], ["O", 0.0436, 0.8176, 0.9038], ["O", 0.6288, 0.5103, 0.4155], ["O", 0.1114, 0.1789, 0.2421], ["O", 0.9875, 0.7353, 0.8175], ["O", 0.0229, 0.4994, 0.5038], ["Al", 0.697, 0.4858, 0.8533], ["Si", 0.2185, 0.0369, 0.7215], ["O", 0.6127, 0.6385, 0.3238], ["O", 0.3384, 0.8776, 0.2852], ["Si", 0.6659, 0.8376, 0.5705], ["O", 0.4713, 0.6274, 0.7909], ["O", 0.6193, 0.3278, 0.4671], ["O", 0.2975, 0.3486, 0.4266], ["Si", 0.8101, 0.2028, 0.7277], ["Si", 0.0641, 0.0796, 0.6425], ["O", 0.5491, 0.4112, 0.6247], ["O", 0.2095, 0.8228, 0.4701], ["O", 0.8344, 0.8263, 0.7716], ["Si", 0.1339, 0.4717, 0.3238], ["O", 0.1005, 0.0708, 0.5881], ["O", 0.9303, 0.2114, 0.7505], ["Si", 0.1622, 0.7683, 0.6182], ["O", 0.235, 0.7459, 0.6681], ["Si", 0.1738, 0.2435, 0.4556], ["O", 0.9205, 0.3632, 0.6171], ["O", 0.1373, 0.3622, 0.4642], ["O", 0.9196, 0.2076, 0.5177], ["O", 0.6247, 0.012, 0.4021], ["O", 0.8334, 0.7243, 0.3788], ["O", 0.9994, 0.7541, 0.3145], ["O", 0.7475, 0.9584, 0.8247], ["Si", 0.422, 0.0225, 0.2985], ["Si", 0.7826, 0.7165, 0.7333], ["Si", 0.9314, 0.7121, 0.2634], ["O", 0.0259, 0.1691, 0.3312], ["Si", 0.9312, 0.3605, 0.8431], ["Si", 0.6335, 0.2256, 0.8388], ["O", 0.3034, 0.3913, 0.7042], ["O", 0.3834, 0.8967, 0.8997], ["O", 0.097, 0.6979, 0.7571], ["Si", 0.9563, 0.5066, 0.4483], ["O", 0.3182, 0.9927, 0.7106], ["O", 0.1435, 0.4517, 0.6651], ["O", 0.2821, 0.7946, 0.3826], ["Si", 0.7766, 0.893, 0.6664], ["O", 0.2216, 0.0061, 0.5271], ["O", 0.3525, 0.7249, 0.8339], ["O", 0.6115, 0.3802, 0.2492], ["O", 0.5894, 0.2472, 0.7863], ["O", 0.1262, 0.0215, 0.6778], ["Si", 0.8667, 0.2865, 0.304], ["Si", 0.7786, 0.2398, 0.6249], ["O", 0.0079, 0.548, 0.6846], ["Si", 0.0423, 0.4773, 0.6396], ["Al", 0.173, 0.6459, 0.7171], ["O", 0.3576, 0.0519, 0.3436], ["O", 0.3455, 0.2268, 0.5728], ["O", 0.9156, 0.3641, 0.4359], ["O", 0.9982, 0.9536, 0.3556], ["O", 0.1274, 0.9357, 0.7626], ["O", 0.7308, 0.4914, 0.3285], ["Si", 0.5384, 0.2139, 0.4309], ["O", 0.1896, 0.2969, 0.7838], ["O", 0.7107, 0.9205, 0.7112], ["O", 0.6749, 0.8626, 0.6264], ["O", 0.5993, 0.5409, 0.8376], ["O", 0.6066, 0.7784, 0.3934], ["O", 0.6326, 0.3867, 0.7076], ["O", 0.8235, 0.7543, 0.2623], ["Al", 0.3123, 0.7568, 0.3252], ["O", 0.9781, 0.4766, 0.8059], ["Si", 0.9744, 0.8119, 0.3627], ["O", 0.2778, 0.9125, 0.6169], ["Al", 0.4212, 0.3862, 0.5886], ["Al", 0.6954, 0.0623, 0.8188], ["O", 0.9129, 0.0022, 0.6501], ["O", 0.4865, 0.8483, 0.4682], ["O", 0.1618, 0.3855, 0.2867], ["Si", 0.0771, 0.1011, 0.3657], ["Si", 0.2187, 0.3683, 0.6583], ["Si", 0.5756, 0.7576, 0.3389], ["Si", 0.6015, 0.6063, 0.524], ["O", 0.296, 0.6718, 0.5252], ["O", 0.4498, 0.2899, 0.3202], ["Si", 0.1276, 0.823, 0.7899], ["O", 0.0761, 0.6163, 0.4222], ["O", 0.7799, 0.2416, 0.8291], ["O", 0.1055, 0.223, 0.6564], ["O", 0.2923, 0.6433, 0.7455], ["O", 0.5819, 0.6881, 0.4847], ["Si", 0.9227, 0.6244, 0.672], ["O", 0.5738, 0.0755, 0.8474], ["O", 0.1897, 0.6125, 0.3081], ["Si", 0.5934, 0.9409, 0.7237], ["Si", 0.9228, 0.7525, 0.8693], ["Al", 0.3586, 0.9183, 0.6692], ["Al", 0.1411, 0.6204, 0.5381], ["Si", 0.6499, 0.1162, 0.361], ["Al", 0.9374, 0.5837, 0.7858], ["Si", 0.3018, 0.315, 0.7514], ["O", 0.8692, 0.8462, 0.86], ["O", 0.7425, 0.1477, 0.5807], ["O", 0.6811, 0.0686, 0.4931], ["O", 0.3845, 0.9156, 0.5335], ["O", 0.8824, 0.6546, 0.7248], ["O", 0.0813, 0.8269, 0.3998], ["O", 0.1093, 0.5929, 0.6011], ["O", 0.4386, 0.728, 0.3269], ["Al", 0.9882, 0.3375, 0.4829], ["O", 0.1822, 0.1881, 0.505], ["O", 0.2235, 0.1596, 0.3545], ["O", 0.3029, 0.4115, 0.6127], ["O", 0.2441, 0.8616, 0.8236], ["O", 0.6798, 0.7152, 0.5642], ["Si", 0.685, 0.726, 0.2738], ["O", 0.1679, 0.6821, 0.8905], ["Al", 0.5079, 0.7165, 0.4407], ["O", 0.5287, 0.8205, 0.5578], ["O", 0.7966, 0.3273, 0.7344], ["O", 0.7887, 0.1693, 0.6719], ["O", 0.0055, 0.2867, 0.8424], ["O", 0.7895, 0.7711, 0.681], ["Si", 0.0561, 0.2384, 0.2801], ["O", 0.9245, 0.2309, 0.2649], ["O", 0.7925, 0.1801, 0.3438], ["O", 0.9865, 0.0542, 0.8058], ["O", 0.6795, 0.2879, 0.6321], ["O", 0.0387, 0.7926, 0.2244], ["O", 0.5596, 0.0491, 0.3167], ["O", 0.4922, 0.077, 0.4563], ["Si", 0.4703, 0.2727, 0.2639], ["Si", 0.2896, 0.7921, 0.8631], ["Al", 0.6999, 0.5862, 0.3637], ["O", 0.9823, 0.4067, 0.3291], ["O", 0.7747, 0.3276, 0.2799], ["O", 0.3782, 0.2985, 0.231], ["O", 0.4399, 0.3999, 0.7742], ["Si", 0.2446, 0.8913, 0.5208], ["O", 0.8596, 0.5628, 0.2511], ["O", 0.7664, 0.4813, 0.7911], ["O", 0.6768, 0.844, 0.2971], ["O", 0.4151, 0.2151, 0.4117], ["Si", 0.1679, 0.7692, 0.4157], ["O", 0.5088, 0.9452, 0.6819], ["Si", 0.2558, 0.4564, 0.4218], ["Si", 0.8597, 0.9266, 0.8153], ["O", 0.8272, 0.6085, 0.8796], ["O", 0.5964, 0.6573, 0.2291], ["Si", 0.3628, 0.1816, 0.3578], ["Si", 0.2167, 0.126, 0.5501], ["Si", 0.5373, 0.5432, 0.7886], ["O", 0.0703, 0.137, 0.4215], ["Si", 0.4032, 0.7078, 0.7837], ["Al", 0.0327, 0.2112, 0.7959], ["O", 0.6791, 0.0807, 0.7537], ["O", 0.6918, 0.552, 0.5071], ["Si", 0.4206, 0.8074, 0.5233], ["H", 0.2877, 0.251, 0.2353], ["H", 0.0569, 0.0981, 0.2279], ["H", 0.1239, 0.8222, 0.2348], ["H", 0.5064, 0.6122, 0.2331], ["H", 0.4561, 0.9697, 0.886], ["H", 0.9773, 0.465, 0.9114], ["H", 0.1295, 0.716, 0.9115], ["H", 0.0558, 0.8856, 0.9249]]}, "definitions": "The barrier for holes is the channel's valence edge less the insulator's, and that for electrons is the insulator's conduction edge less the channel's. By our own rule, the glass's valence edge passes over one filled level for every 20 anions, which in oxides usually puts it 0.2 to 0.7 eV under the highest, and with nitrogen can put it further. Its conduction edge passes over up to as many empty levels that are spread over fewer than ten atoms.", "run_times": ["r²SCAN and HSE06 on the channel in our DFT code, 2 runs (3 to 12 atoms): 17 to 235 s each on 16 vCPUs (AMD EPYC, Intel Xeon).", "melt, quench and vibrations of the glass with PET-MAD, 6 runs (116 atoms): 2,184 to 2,346 s each on 4 vCPUs (AMD EPYC).", "r²SCAN relaxation of the glass in our DFT code, 6 runs (116 atoms): 107 to 225 s each on 16 vCPUs (AMD EPYC, Intel Xeon).", "levels of the glass in our DFT code, once with HSE06 and twice with dielectric-dependent PBE0, 6 runs (116 atoms): 189 to 423 s each on 16 vCPUs (AMD EPYC).", "melt and quench of the film with PET-MAD, 16 runs (186 atoms): 1,170 to 4,324 s each on 4 vCPUs (AMD EPYC, Intel Xeon).", "relaxation of the sheet on the film with PET-MAD and D3, 16 runs (222 atoms): 430 to 1,488 s each on 4 vCPUs (AMD EPYC, Intel Xeon).", "r²SCAN+rVV10 relaxation of the stack in our DFT code, 16 runs (222 atoms): 100 to 202 s each on 16 vCPUs (AMD EPYC, Intel Xeon)."]}